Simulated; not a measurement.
{"formula": "BaAuSF", "space_group": "Cmme", "property": "point defect", "of": {"defect": "Au on Ba's site"}, "method": {"name": "HSE06 supercell at one k-point, with the atoms held where r²SCAN left them after a search in PBEsol, and corrected for its size", "program": "VASP 6.6.1, with our DFT code for the band gap and the permittivities, and pydefect 0.10.1 for the correction"}, "notes": ["Charges from +1 to −3 were calculated, in a supercell of 48 atoms whose images lie 9.9 Å apart. There, at one mean-value k-point, away from Γ, VASP relaxed 21 defect structures with PBEsol, and then, with r²SCAN, the best at each charge that the defect held. A relaxation stops, often at its first step in the second functional, once it is predicted to gain under 4 meV more in the first or 8 meV in the second, and that gain is counted. One that runs out of steps may have up to 50 meV left. The size correction (after Kumagai and Oba) uses a static permittivity of 10.0 to 11.9 by axis.", "The remaining notes are on the crystal's structure and ground state.", "In our tests on compounds of Rh, Ir, Pd, Pt or Au with oxygen or a halogen, the gap in r²SCAN was typically 30 to 50% narrower than HSE06's, which may itself be too wide.", "With spin–orbit coupling a gap in r²SCAN is usually too narrow, so it needn't be nearer the real one than the gap without."], "caution": "Some of these results are doubtful; see the notes after them.", "values": {"host_band_gap_eV": 2.36, "stable_charges": [0, -1, -2], "further_charges_may_be_stable": true, "transition_levels": [{"charges": "0/-1", "above_valence_band_eV": null, "below_conduction_band_eV": null}, {"charges": "-1/-2", "above_valence_band_eV": 2.18, "below_conduction_band_eV": 0.17}]}, "structure": {"cell": {"a": 6.247, "b": 6.217, "c": 9.185}, "sites": [["Ba", "4g", 0, 0.25, 0.3389], ["Au", "4e", 0.25, 0.25, 0], ["S", "4g", 0, 0.25, 0.8078], ["F", "4b", 0.25, 0, 0.5]], "relaxed_in": "r²SCAN", "starting_structure": "a guess, made by putting other elements into another crystal's structure, and relaxing or resizing it with learned potentials"}, "ground_state": {"method": "r²SCAN", "program": "our DFT code", "energy_above_hull_meV_per_atom": 0, "magnetic_order": "none"}, "notes_on_the_results": {"notes": ["VASP then ran HSE06 on five of the defect's structures and on the perfect cell, with the atoms held. Those are the states that were stable in r²SCAN or might become so, with any other spin that lay lowest in PBEsol but that neither of the two could hold, and the hybrid hasn't tested any other charge. The valence-band top is the perfect cell's highest level, moved by r²SCAN's step from its k-point to the true top, and the gap of 2.4 eV is HSE06's by our DFT code. These values leave out spin–orbit coupling, which narrows the ground state's gap by 0.19 eV.", "As the Fermi level rises through the gap, the defect's charge goes from 0 to −1, then −2. (0/−1) isn't settled: at a charge of 0, its hole might trap itself in so polar a crystal, and no distortion that would trap it was calculated. (−1/−2) lies 2.18 eV above the valence-band top and 0.17 eV below the conduction-band bottom. It isn't known whether the defect can turn positive.", "Counting from the valence-band top, the study from r²SCAN's energies, in the same gap, has (0/−1) not settled; (−1/−2) at 2.02 eV; (−2/−3) at 2.23 eV.", "At a charge of −1, it has 2 S at 2.32 to 2.37 Å and 1 Au at 2.74 Å, where Ba had 4 F at 2.65 Å and 4 S at 3.39 Å (of which 2 S are now 4.51 to 4.58 Å away and 4 F are now 3.06 to 5.04 Å away), and lies 2.1 Å off the site. At a charge of −2, with one unpaired electron and 51% of the atoms' spin on one Au, it has 3 S at 2.47 to 3.50 Å and 2 Au at 2.86 Å, where Ba had 4 F at 2.65 Å and 4 S at 3.39 Å (of which 1 S is now 4.20 Å away and 4 F are now 3.21 to 4.06 Å away), and lies 1.3 Å off the site.", "Where Au has a partly filled d or f shell, its levels are less sure, since its structures and spins come from semilocal functionals, and a hybrid too can misplace such a shell. That near the conduction-band bottom, and at so high a charge, (−1/−2) may not lie in the gap at all, given the error of the correction for the cell's size.", "These further numbers aren't settled. By HSE06's own states, at 0, −1, −2 and −3, (0/−1) lies 0.03 eV inside the valence band. The energy of so spread a hole depends on the cell. At its one k-point, the perfect crystal's highest filled level lies 0.52 eV below the valence-band top, and the hole gains up to 0.12 eV by exchange with itself.", "At a charge of −1 it has moved so far that it is really an interstitial beside a vacancy. Only the nearest neighbours are listed, so longer bonds may be left out."], "on_the_method": {"known_error": "This sort of defect wasn't checked systematically, but donors' levels deeper than 0.1 eV were 0.3 eV from measured ones on average, and anion vacancies' 0.5 eV."}}, "run_times": {"this_property": ["Our DFT code, HSE06 single point with band energies (8 atoms, 75 k-points, bands at 2 k-points): 29 s on 16 vCPUs (AMD EPYC).", "Our DFT code, r²SCAN single point with band energies (8 atoms, 128 k-points, bands at 4 k-points): 15 s on 4 vCPUs (Intel Xeon).", "Our DFT code, r²SCAN DFPT Γ-point phonons, permittivity and Born charges with their ground state (8 atoms, 72 k-points, further k-points of its own for the field's response): 55 s on 16 vCPUs (AMD EPYC).", "pydefect, finite-size charge corrections, 28 runs: 2 to 3 s each on 4 vCPUs, summing to 60 s.", "Its runs, timed or not, include those on the perfect crystal, and the semilocal search for the defect's structures."]}}